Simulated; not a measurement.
{"formula": "KY(SO4)2", "space_group": "P-3", "property": "refractive index and optical absorption", "method": {"name": "r²SCAN by independent particles, moved to HSE06's gap, without excitons, local fields, phonons or spin–orbit coupling", "program": "dft", "known_error": "In our tests on 54 crystals with direct gaps over 1.2 eV, it missed the refractive index measured below the gap by 3% on average, while Abbe numbers were about a quarter too high, and absorption near the edge was often only half the measured."}, "notes": ["The onsets share the error of HSE06's gap. In our tests on 19 crystals other than halides to which it gave over 6 eV, HSE06 missed the measured gap, mostly an edge of absorption, by 0.65 eV on average, and was usually too narrow.", "The remaining notes are on the crystal's structure and ground state.", "The gap in r²SCAN is typically 20 to 30% too narrow, by our tests."], "caution": "The crystal's structure or ground state is in some doubt; see the notes after the results.", "values": {"refractive_index_at_long_wavelengths": 1.56, "electronic_permittivity": 2.43, "refractive_index_at_589_nm": 1.57, "refractive_index_at_589_nm_by_polarisation": {"across c": 1.56, "along c": 1.59}, "birefringence_at_long_wavelengths": 0.023, "birefringence_at_589_nm": 0.023, "abbe_number": 72, "onset_of_direct_absorption_at_1_per_μm_eV": 7.63, "onset_above_band_gap_eV": 0.03, "onset_of_direct_absorption_at_10_per_μm_eV": 7.72, "direct_absorption_at_589_nm_per_μm": 0, "efficiency_of_an_ideal_solar_cell_0.5_μm_thick_by_direct_absorption_percent": 0.0}, "structure": {"cell": {"a": 5.205, "c": 7.959}, "sites": [["K", "1a", 0, 0, 0], ["Y", "1b", 0, 0, 0.5], ["S", "2d", "1/3", "2/3", 0.2576], ["O", "2d", "1/3", "2/3", 0.0761], ["O", "6g", 0.1013, 0.3744, 0.3246]], "relaxed_in": "r²SCAN", "starting_structure": "a calculated one from the Alexandria database"}, "ground_state": {"method": "r²SCAN", "program": "dft", "energy_above_hull_meV_per_atom": 26, "magnetic_order": "none"}, "notes_on_the_results": {"notes": ["Every transition is moved up by 1.18 eV, which makes the least direct gap 7.61 eV, as in HSE06. That is also its band gap.", "The transition across r²SCAN's least direct gap, at Γ, is weak: its Kane energy 2|p|²/m is 0.78 eV, as a mean over polarisations (1.2 across c and 0.00 along c). That is summed over the 2 transitions within about 0.03 eV of the lowest. The first transition at that point whose mean Kane energy is 1 eV or more lies 0.69 eV higher.", "The polarisations' onsets lie close together: their spread, from where one reaches 1 per μm to where all do, is 0.02 eV.", "Up to 15 eV, the mean ε₂, smoothed by 0.1 eV, has peaks of 1.8 at 8.4 eV, 2.9 at 10.5 eV, 3.5 at 11.8 eV and 2.1 at 14.2 eV.", "The remaining notes are on the crystal's structure and ground state.", "The crystal lies 26 meV per atom above another structure of this formula, one built by analogy with a form of KNdS₂O₈, in space group P-1."]}, "run_times": {"this_property": ["HSE06 single point (12 atoms, 24 k-points): 7 s on 16 vCPUs (Intel Xeon).", "r²SCAN single point with independent-particle optics (12 atoms, 81 k-points, 87 bands, k·p interpolation between the k-points): 48 s on 4 vCPUs (Intel Xeon).", "r²SCAN single point with independent-particle optics (12 atoms, 81 k-points, 1 k-point for the optics, 32 empty bands): 13 s on 4 vCPUs (Intel Xeon).", "Together these used 5.9 vCPU-minutes."]}}